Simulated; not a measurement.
{"formula": "ScZr2Ru5B2", "space_group": "P4/mbm", "property": "orbital make-up of the electronic states", "method": {"name": "r²SCAN, with Löwdin's projections of the states", "program": "our DFT code", "known_error": "In our tests on 61 crystals, our DFT code and VASP agreed within 0.05 eV on a centre and 1 point on a share nine times in ten, but another choice of orbitals often changes a share by 10 to 60% of itself, and typically moves a centre by 0.1 eV, or by 0.3 for an early metal's d and 0.7 for a metal's p."}, "notes": ["Our DFT code projects the states on free atoms' orbitals, made orthogonal by Löwdin's method, and our own script averages over energy, so counts and shares are approximate.", "A shell's centre is the mean energy of the middle 80% of its filled states, over all its element's atoms, and its marks are the means around their 10% and 90% points. Its count includes its share of the bonds, so a formally empty shell has one too.", "Energies are from the Fermi level, and states are counted down to −12 eV, or −17 for Sc 3d, Zr 4d and B 2p. A shell may have gaps between its marks, so its centre is a mean and needn't be a level. Weight in a distant band can pull a mark far out, and the centre too.", "Densities of states are of both spins, and are converged to about 5%, except beside narrow peaks and in dips. Those at the Fermi level are averaged over about 0.1 eV, so beside a steep edge they take in its tail.", "The rest of the states lies in shells that aren't named, such as most elements' outer s, or in no orbital, as between the atoms. Most metals' empty p shells aren't projected on, so their neighbours' counts and shares take in part of that weight.", "The d shell of Sc is wide enough to take in part of the neighbours' states, so its weight in the filled states and at the Fermi level can be too high."], "values": {"filled_shells": {"Sc 3d": {"electrons_per_atom": 1.9, "centre_eV": -1.77, "lower_mark_eV": -3.8, "upper_mark_eV": -0.5}, "Zr 4d": {"electrons_per_atom": 2.8, "centre_eV": -2.39, "lower_mark_eV": -5.0, "upper_mark_eV": -0.5}, "Ru 4d": {"electrons_per_atom": 7.3, "centre_eV": -2.34, "lower_mark_eV": -4.8, "upper_mark_eV": -0.6}, "B 2p": {"electrons_per_atom": 2.4, "centre_eV": -3.91, "lower_mark_eV": -5.5, "upper_mark_eV": -1.0}}, "states_at_the_fermi_level_per_eV_per_atom": 0.62, "mean_states_per_eV_per_atom_in_ranges_from_the_fermi_level": {"−1.5 to 0 eV": 1.12, "−0.3 to 0 eV": 0.74, "0 to 0.3 eV": 0.51, "0 to 1.5 eV": 0.31}, "shares_at_the_fermi_level_percent": {"Ru 4d": 59, "Zr 4d": 17, "B 2p": 6, "Sc 3d": 5, "the rest": 14}, "states_at_the_fermi_level_per_eV_per_atom_of_its_element": {"Sc 3d": 0.29, "Zr 4d": 0.52, "Ru 4d": 0.73, "B 2p": 0.18}}, "structure": {"cell": {"a": 9.433, "c": 3.123}, "sites": [["Sc", "2a", 0, 0, 0], ["Zr", "4g", 0.1744, 0.6744, 0], ["Ru", "2c", 0, 0.5, 0.5], ["Ru", "8j", 0.0729, 0.2202, 0.5], ["B", "4g", 0.376, 0.876, 0]], "relaxed_in": "r²SCAN", "starting_structure": "a calculated one from the Alexandria database"}, "ground_state": {"method": "r²SCAN", "program": "our DFT code", "energy_above_hull_meV_per_atom": 33, "magnetic_order": "none"}, "notes_on_the_results": {"notes": ["Within 1.5 eV of the Fermi level the density of states, per eV and atom and averaged over about 0.1 eV, is highest (1.35) at the lower end of that range. Within 1.5 eV of the Fermi level it is lowest (0.20) at +1.15 eV."]}, "run_times": {"this_property": ["Our DFT code, r²SCAN single point with density of states (20 atoms, 176 k-points, 1,029-point k-mesh for the density of states): 1.7 min on 16 vCPUs (Intel Xeon)."]}}